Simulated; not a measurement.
{"formula": "Ag2MgSnS4", "space_group": "I-4", "property": "spin–orbit splittings at the band edges", "method": {"name": "r²SCAN with spin–orbit coupling", "program": "dft", "known_error": "In our tests on 11 semiconductors with no atom heavier than tellurium, r²SCAN's split-off energies were typically 5% under the measured ones (in Carrier and Wei, arXiv:cond-mat/0403409), while its gaps are usually too narrow, and its spin splittings have had only one test against measurement (Sakano et al., arXiv:1205.3005)."}, "notes": ["The bands, and so the gap, were made self-consistent with spin–orbit coupling, with no atom moved.", "The remaining notes are on the crystal's structure and ground state.", "r²SCAN puts Cu's and Ag's filled d levels too high, so such a compound's gap is typically 0.6 to 1.1 eV too narrow, and can close."], "structure": {"cell": {"a": 5.84, "c": 11.212}, "sites": [["Ag", "2a", 0, 0, 0], ["Ag", "2c", 0, 0.5, 0.25], ["Mg", "2b", 0, 0, 0.5], ["Sn", "2d", 0, 0.5, 0.75], ["S", "8g", 0.2305, 0.254, 0.6254]], "relaxed_in": "r²SCAN", "starting_structure": "a calculated one from the Alexandria database"}, "values": {"r²SCAN_gap_without_the_coupling_eV": 1.27, "r²SCAN_gap_with_the_coupling_eV": 1.25, "valence_top_at": "Γ", "conduction_bottom_at": "Γ", "valence_spin_splitting_meV": 2, "valence_spin_splitting_coefficient_α_eV_Å": 0.07, "conduction_spin_splitting_meV": 0, "conduction_spin_splitting_coefficient_α_eV_Å": "under 0.05"}, "ground_state": {"method": "r²SCAN", "program": "dft", "energy_above_hull_meV_per_atom": 5, "magnetic_order": "none"}, "notes_on_the_results": {"notes": ["Without the coupling, the valence edge at Γ has three levels within 208 meV. With it, the second pair of levels there lies 199 meV lower than the first, and the third 230 meV lower. The closest fit to one threefold level has a split-off energy of 52 meV. That doesn't count as a value, since unrelated levels can fit an energy so far under their spread by chance.", "Without the coupling, the conduction edge isn't a threefold level that lies clear of the other bands, so it gets no split-off energy.", "Spins at the valence edge: the band's two branches lie 2.1 meV apart. The edge lies 0.016 Å⁻¹ from Γ, where time reversal makes them meet, and under 1 meV higher than the band there. Near Γ they part by 2αk, with a linear coefficient α of 0.07 eV Å across [0 0 1] and next to nothing along it. The spins turn the opposite way to k as k goes round the point, in Dresselhaus's pattern. Their component along any one axis makes up at most 50% of their squared length, with each direction of k weighted by its splitting squared.", "Spins at the conduction edge: the band's two branches lie within 1 meV of each other. Near Γ they have no splitting that is linear in k, or one with a coefficient under 0.05 eV Å."]}, "run_times": {"this_property": ["r²SCAN+SOC single point with band energies (8 atoms, 4×4×4 k-mesh, with a search for the band edges): 38 s on 16 vCPUs (AMD EPYC)."]}}